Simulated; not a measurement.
{"formula": "Al4Sb3As", "space_group": "P-43m", "property": "a dopant's or impurity's charge states, levels and formation energy", "of": {"defect": "Hf on Al's site"}, "series": ["Guests on Al's site in Al4Sb3As (P-43m)", "Hf on Al's site in different crystals"], "results": {"r²SCAN+rVV10": {"method": {"name": "r²SCAN+rVV10 supercell at one k-point, searched from several starting structures in PBEsol, corrected for its size, and set against HSE06's band edges, with the energies of the states that are stable or nearly so from a larger supercell of 96 atoms at four k-points", "program": "VASP 6.6.1 for the supercells and the alignment of the band edges, and our DFT code for the host's permittivities, gap in HSE06 and competing phases, with our own scripts for the search, the relaxations and the size correction", "known_error": "As it's run here, against 33 measured levels of 4d and 5d metals on a site (21 in Si or Ge), this method was 0.18 eV off on average, or 14% of the gap (35% at worst), and mostly too high, where guessing mid-gap is 26% off. Any that it didn't find in the gap (5) count as at its edge. That passed our mark. As it's run here, 16 levels of single donors were 0.12 eV from measured ones on average, or 39% of their mean depth. It gave no value for 4 more, which may be the harder ones. The tests of the method as it's run here weren't blind: the calculation, and our rules for which values count, were refined after results on those cases had been seen, though nothing was fitted to them. With earlier builds and no larger supercell, a blind test missed our pass mark on 20 donors, whose depths were 0.15 eV from measured ones on average (75% of the mean depth). Formation energies were checked only for 8 interstitial 3d metals in Si, and were 0.43 eV (16%) from measured ones on average, and mostly too low.", "formation_energies": "They are VASP's, all shifted by under 0.01 eV, which is our DFT code's difference from it on single points at a charge of +1, each with its own elements. That is because VASP's PAW files here are lighter."}, "values": {"host_band_gap_in_HSE06_eV": 1.42, "stable_charges": [1, 0], "further_charges_may_be_stable": true, "transition_levels": [{"charges": "+1/0", "rests_on": "the carrier's orbital in the distorted cell without it, which avoids self-interaction", "above_valence_band_eV": 1.14, "below_conduction_band_eV": 0.28, "kind": "electron localised at the defect"}], "formation_energy_with_fermi_level_at_valence_band_top_eV": {"+1": 1.5, "0": 2.64, "-1": 4.42, "-2": 6.47}, "formation_energy_with_fermi_level_in_mid_gap_eV": 2.21, "growth_for_these_energies": {"favours_the_defect": "most", "chemical_potentials_from_elements_at_0_K_eV": {"Hf": -1.61, "Al": -0.48}, "in_equilibrium_with": ["the phases into which the crystal would decompose, in its place", "solid AlAs from the Materials Project", "solid HfAs from the Materials Project"]}, "unpaired_electrons": {"+1": 0, "0": 1}, "capture_of_a_carrier": {"charge_before": 0, "captures": "hole", "zero_phonon_line_eV": 1.14, "relaxation_energy_eV": 0.08, "mean_phonon_energy_meV": null, "huang_rhys_factor": null, "classical_barrier_to_nonradiative_capture_eV": null, "emission_peak_if_radiative_eV": 1.06, "emission_width_at_300_K_eV": 0.15}}, "bader_charges": {"method": "Bader's partition of r²SCAN+rVV10's density in our DFT code, on VASP's structures and spins, in units of e. They are usually much smaller than formal charges.", "by_the_cell's_charge": {"+1": {"guest": 1.69, "atom_that_it_replaces": 1.91, "nearest_neighbours": [{"element": "Sb", "count": 3, "mean_charge": -1.66, "in_the_perfect_crystal": -1.87}, {"element": "As", "count": 1, "mean_charge": -1.89, "in_the_perfect_crystal": -2.03}]}}}, "second_code": {"method": "Our DFT code repeated the stable states in r²SCAN+rVV10 as single points on VASP's structures and spins, with its own PAW files and its own energies of the elements. It then searched each for a lower electronic state, with the spin free and the atoms held. The structures, the band edges, any change in a larger supercell and any hydrogen-like estimate are taken from the first calculation, so those aren't checked. For a localised carrier only the closed shell at its structure was repeated, since its energy is taken from that.", "levels_above_valence_band": {"(+1/0)": {"VASP_eV": 1.14, "dft_eV": 1.13, "difference_as_percent_of_the_gap": -0.4}}, "formation_energy_from_the_elements_in_mid_gap": {"VASP_eV": 1.08, "dft_eV": 1.07, "difference_as_percent": -0.2}, "search_by_charge": {"+1": "It found no state more than 0.05 eV lower."}}}, "HSE06": {"method": {"name": "HSE06 supercell at one k-point, with the atoms relaxed from where r²SCAN+rVV10 left them after a search in PBEsol, and corrected for its size, with r²SCAN+rVV10's changes of energy in a larger supercell of 96 atoms at four k-points", "program": "Our DFT code, after the semilocal runs in VASP 6.6.1, with our own scripts for the search, the relaxations and the size correction", "known_error": "As it's run here, against 33 measured levels of 4d and 5d metals on a site (21 in Si or Ge), this method was 0.12 eV off on average, or 10% of the gap (32% at worst), and mostly too high, where guessing mid-gap is 26% off. Any that it didn't find in the gap (6) count as at its edge. That passed our mark. As it's run here, 19 levels of single donors were 0.10 eV from measured ones on average, or 32% of their mean depth. It gave no value for 1 more, which may be the harder ones. The tests of the method as it's run here weren't blind: the calculation, and our rules for which values count, were refined after results on those cases had been seen, though nothing was fitted to them. With an earlier build of VASP, no larger supercell and the atoms held, a blind test missed our pass mark on 20 donors, whose depths were 0.13 eV from measured ones on average (59% of the mean depth)."}, "values": {"host_band_gap_eV": 1.42, "stable_charges": [1, 0], "further_charges_may_be_stable": true, "transition_levels": [{"charges": "+1/0", "above_valence_band_eV": 1.1, "below_conduction_band_eV": 0.33}], "capture_of_a_carrier": {"charge_before": 0, "captures": "hole", "zero_phonon_line_eV": 1.1, "relaxation_energy_eV": 0.07, "mean_phonon_energy_meV": null, "huang_rhys_factor": null, "classical_barrier_to_nonradiative_capture_eV": null, "emission_peak_if_radiative_eV": 1.02, "emission_width_at_300_K_eV": 0.15}}}, "DD-RSH-CAM": {"method": {"name": "DD-RSH-CAM supercell at one k-point, with the atoms relaxed from where r²SCAN+rVV10 left them after a search in PBEsol, and corrected for its size, with r²SCAN+rVV10's changes of energy in a larger supercell of 96 atoms at four k-points", "program": "Our DFT code, after the semilocal runs in VASP 6.6.1, with our own scripts for the search, the relaxations and the size correction", "known_error": "As it's run here, against 31 measured levels of 4d and 5d metals on a site (21 in Si or Ge), this method was 0.17 eV off on average, or 13% of the gap (32% at worst), and mostly too high, where guessing mid-gap is 25% off. Any that it didn't find in the gap (6) count as at its edge. That passed our mark. It gave no value for 2 more. As it's run here, 20 levels of single donors were 0.15 eV from measured ones on average, or 50% of their mean depth, and mostly too deep. The tests of the method as it's run here weren't blind: the calculation, and our rules for which values count, were refined after results on those cases had been seen, though nothing was fitted to them. With an earlier build of VASP, no larger supercell and the atoms held, a blind test missed our pass mark on 17 donors, whose depths were 0.19 eV from measured ones on average (79% of the mean depth)."}, "values": {"host_band_gap_eV": 1.47, "stable_charges": [1, 0], "further_charges_may_be_stable": true, "transition_levels": [{"charges": "+1/0", "above_valence_band_eV": 1.12, "below_conduction_band_eV": 0.36}], "capture_of_a_carrier": {"charge_before": 0, "captures": "hole", "zero_phonon_line_eV": 1.12, "relaxation_energy_eV": 0.07, "mean_phonon_energy_meV": null, "huang_rhys_factor": null, "classical_barrier_to_nonradiative_capture_eV": null, "emission_peak_if_radiative_eV": 1.04, "emission_width_at_300_K_eV": 0.14}}}}, "agreement": "The functionals r²SCAN+rVV10, HSE06 and DD-RSH-CAM agree that this defect can turn positive (a donor level), and that it is stable at a charge of +1 and 0. A level counts here however deep it is, and needn't dope the crystal. Further charges may be stable in each. The one level that can be compared is (+1/0): r²SCAN+rVV10, HSE06 and DD-RSH-CAM put it 80%, 77% and 76% of the way up their gaps, and differ by 4% of the gap. These results aren't independent: the hybrids start from r²SCAN+rVV10's structures and spins, or from each other's, and try no other charge, and r²SCAN+rVV10 takes HSE06's band edges.", "formation_energy_from_the_elements_in_mid_gap": {"about": "The guest comes from its element at 0 K, and any atom that it replaces returns to its own, so no compound limits their chemical potentials. The Fermi level is in the middle of HSE06's gap, and each method has its own lowest charge there. The elements have r²SCAN's structures and magnetic orders in each method, but for weak moments and moves worth under 0.05 eV, and any change that r²SCAN found in a larger supercell is added in each. Unless it's noted otherwise, the r²SCAN and rev-vdW-DF2 values are VASP's, shifted by our DFT code's difference from it on single points in r²SCAN. The HSE06 value comes from the same code and supercells as its levels, with no dispersion forces. The rev-vdW-DF2 value comes from single points in VASP on r²SCAN's structures and spins, at each charge within 0.5 eV of the lowest in r²SCAN. HSE06's and rev-vdW-DF2's formation energies haven't been checked against measurements. HSE06's value rests on elemental Hf, and a hybrid is poorly suited to a metal with partly filled d bands.", "r²SCAN+rVV10": {"program": "VASP, shifted towards our DFT code", "charge": 1, "energy_eV": 1.07}, "HSE06": {"program": "our DFT code", "charge": 1, "energy_eV": 1.21, "by_charge_with_fermi_level_at_valence_band_top_eV": {"+1": 0.5, "0": 1.6}}, "rev-vdW-DF2": {"program": "VASP, shifted towards our DFT code", "charge": 1, "energy_eV": 1.3}, "agreement": {"on_the_sign": "they agree", "spread_eV": 0.23, "spread_as_percent_of_the_mean_size": 19}}, "explaining_quantities": {"about": "These are for the first supercell, and the charges that came out stable, except those whose energy is only an estimate. Each functional relaxes from the last one's structure, and stops once it's predicted to gain under 8 meV more (16 in r²SCAN, after its first step), so distances may be a few hundredths of an Å off its own minimum, or still the last one's. One k-point can split bonds that should be equal, by as much as 6% for a soft centre in a narrow gap, and so a splitting of that size doesn't show a real distortion. A guest's move off its site may be false too. Orbitals are Kohn–Sham ones at the supercell's one k-point, which misses the band edges, and count from that functional's own valence-band top with no correction for the cell's charge, so they aren't transition levels. The nearest atoms needn't all be bonded.", "host_band_edges_on_r²SCAN+rVV10's_structure_with_the_mean_potentials_aligned": {"r²SCAN+rVV10": {"valence_band_top_eV": 0.0, "conduction_band_bottom_eV": 1.13}, "HSE06": {"valence_band_top_eV": -0.26, "conduction_band_bottom_eV": 1.17}}, "host_static_permittivity_in_r²SCAN_principal_values": [11.3, 11.3, 11.3], "r²SCAN+rVV10": {"moments_and_shares": "within VASP's atomic spheres", "nearest_atoms_of_the_replaced_atom_Å": {"As": [2.51], "Sb": [2.65, 2.65, 2.65]}, "by_charge": {"+1": {"no_atom_moved_in_this_functional": true, "nearest_atoms_Å": {"As": [2.6], "Sb": [2.76, 2.76, 2.76]}, "guest_off_its_site_Å": 0.12, "largest_move_of_a_host_atom_Å": 0.2, "the_cell's_moment_μB": 0, "highest_filled_orbital": {"eV": -0.59, "percent_on_the_guest": 4}, "lowest_empty_orbital": {"eV": 1.14, "percent_on_the_guest": 72}}, "0": {"nearest_atoms_Å": {"As": [2.62], "Sb": [2.79, 2.79, 2.79]}, "guest_off_its_site_Å": 0.15, "largest_move_of_a_host_atom_Å": 0.25, "percent_of_the_trapped_carrier_on_the_guest": 75}}}, "HSE06": {"moments_and_shares": "Hirshfeld's and Voronoi's, in our DFT code", "nearest_atoms_of_the_replaced_atom_Å": {"As": [2.51], "Sb": [2.65, 2.65, 2.65]}, "by_charge": {"+1": {"nearest_atoms_Å": {"As": [2.63], "Sb": [2.8, 2.8, 2.8]}, "guest_off_its_site_Å": 0.11, "largest_move_of_a_host_atom_Å": 0.22, "the_cell's_moment_μB": 0, "highest_filled_orbital": {"eV": -0.63, "percent_on_the_guest": 2}, "lowest_empty_orbital": {"eV": 1.53, "percent_on_the_guest": 44}}, "0": {"no_atom_moved_in_this_functional": true, "nearest_atoms_Å": {"As": [2.63], "Sb": [2.79, 2.79, 2.79]}, "guest_off_its_site_Å": 0.15, "largest_move_of_a_host_atom_Å": 0.26, "the_cell's_moment_μB": 1, "moment_on_the_guest_μB": 0.65, "highest_filled_orbital": {"eV": 0.93, "percent_on_the_guest": 54}, "lowest_empty_orbital": {"eV": 1.82, "percent_on_the_guest": 20}}}}, "DD-RSH-CAM": {"moments_and_shares": "Hirshfeld's and Voronoi's, in our DFT code", "nearest_atoms_of_the_replaced_atom_Å": {"As": [2.51], "Sb": [2.65, 2.65, 2.65]}, "by_charge": {"+1": {"nearest_atoms_Å": {"As": [2.63], "Sb": [2.78, 2.78, 2.78]}, "guest_off_its_site_Å": 0.1, "largest_move_of_a_host_atom_Å": 0.21, "the_cell's_moment_μB": 0, "highest_filled_orbital": {"eV": -0.63, "percent_on_the_guest": 2}, "lowest_empty_orbital": {"eV": 1.59, "percent_on_the_guest": 42}}, "0": {"no_atom_moved_in_this_functional": true, "nearest_atoms_Å": {"As": [2.63], "Sb": [2.79, 2.79, 2.79]}, "guest_off_its_site_Å": 0.15, "largest_move_of_a_host_atom_Å": 0.26, "the_cell's_moment_μB": 1, "moment_on_the_guest_μB": 0.64, "highest_filled_orbital": {"eV": 0.9, "percent_on_the_guest": 53}, "lowest_empty_orbital": {"eV": 1.87, "percent_on_the_guest": 20}}}}}, "structure": {"host": {"relaxed_in": "r²SCAN+rVV10", "relaxed_by": "our DFT code", "cell": {"a": 6.035}, "sites": [["Al", "4e", 0.2401, 0.2401, 0.2401], ["Sb", "3c", 0, 0.5, 0.5], ["As", "1a", 0, 0, 0]], "starting_structure": "an ordered model of a disordered alloy, made by putting other elements into a structure from the Materials Project or the Crystallography Open Database and relaxing it with the learned potential PET-OMat"}, "defect_in_r²SCAN+rVV10": {"supercell_vectors_Å": [[-6.035, -6.035, 6.035], [-6.035, 6.035, 6.035], [-6.035, 0.0, -12.07]], "the_16_nearest_atoms_from_the_guest_by_charge_Å": {"+1": [["As", -1.51, -1.48, -1.5], ["Sb", 1.66, 1.71, -1.38], ["Sb", 1.68, -1.38, 1.7], ["Sb", -1.38, 1.71, 1.68], ["Al", 0.05, -2.87, -2.89], ["Al", -2.91, -2.87, 0.06], ["Al", -2.9, 0.09, -2.89], ["Al", 3.21, -2.83, 0.05], ["Al", 3.21, 0.07, -2.84], ["Al", 0.03, -2.83, 3.22], ["Al", -2.86, 0.07, 3.21], ["Al", 0.02, 3.24, -2.84], ["Al", -2.85, 3.23, 0.04], ["Al", 3.24, 0.12, 3.26], ["Al", 3.23, 3.27, 0.09], ["Al", 0.09, 3.27, 3.26]], "0": [["As", -1.5, -1.55, -1.49], ["Sb", 1.71, 1.72, -1.37], ["Sb", -1.36, 1.72, 1.72], ["Sb", 1.7, -1.41, 1.7], ["Al", -2.85, 0.05, -2.84], ["Al", 0.09, -2.91, -2.85], ["Al", -2.86, -2.91, 0.1], ["Al", 3.23, 0.06, -2.78], ["Al", -2.8, 0.06, 3.23], ["Al", 0.09, 3.24, -2.81], ["Al", -2.81, 3.24, 0.11], ["Al", 0.1, -2.85, 3.25], ["Al", 3.25, -2.85, 0.12], ["Al", 3.25, 0.06, 3.26], ["Al", 3.27, 3.25, 0.11], ["Al", 0.11, 3.25, 3.29]]}}}, "notes": {"on all the methods": ["Charges from +1 to −3 were calculated, in a supercell of 48 atoms whose images lie 10.5 Å apart. There, at one mean-value k-point, away from Γ, VASP relaxed 42 defect structures with PBEsol, and then, with r²SCAN+rVV10, the best at each charge that the defect held. A relaxation stops, often at its first step in the second functional, once it is predicted to gain under 4 meV more in the first or 8 meV in the second (16 after its first step), and that gain is counted. One that runs out of steps may have up to 50 meV left. The size correction (after Kumagai and Oba) uses a static permittivity of 11.3. Of the structures in PBEsol, 12 began from random distortions, at charges of +1, 0 and −1. Where PBEsol left other forms near the best there, the lowest few were relaxed in r²SCAN+rVV10 too. Last, six in PBEsol began from the best structure of a nearby charge. That stage found no clearly lower state that is counted.", "Only the nearest neighbours are listed, so longer bonds may be left out.", "Every value leaves out spin–orbit coupling, which in r²SCAN+rVV10 narrows the host's gap by 0.18 eV (16%). It is strong in the 5d shell of Hf, so any level or spin that involves that shell is less sure.", "The host was relaxed with its symmetry kept. On a coarser k-mesh that both codes took, VASP's gap with the supercell's PAW files differs from our DFT code's in HSE06 by +0.018 eV (+1.3%), and in DD-RSH-CAM by +0.088 eV (+6.0%). The conduction-band bottom is set by our DFT code's gap, so depths below it from VASP's cells would change by as much against VASP's own.", "DD-RSH-CAM's share of exact exchange comes from the electronic permittivity in r²SCAN, and wasn't made self-consistent. Fitted to the screening in the random-phase approximation on r²SCAN's bands, its inverse range is 1.16 Å⁻¹.", "The search can still miss a lower structure. In 91 settled defects of a random sample, twelve further random starting structures at each charge that they held lowered the least energy at some Fermi level by over 0.1 eV in 11, in r²SCAN's first supercell. The median of those falls was 0.4 eV (17% of the gap), and the largest 1.9 eV. Counting unstable charges too, 27 of 424 states fell by over 0.1 eV. This record's values include no such further random structures.", "To scale any error here, 0.1 eV is 7% of this crystal's gap in HSE06. The tests and other runs of ours that the methods' notes cite mostly used earlier builds of the programs."], "on r²SCAN+rVV10": ["Aligned by the mean electrostatic potential, HSE06's valence-band top lies 0.26 eV below r²SCAN+rVV10's, and its conduction-band bottom 0.04 eV above r²SCAN+rVV10's, whose gap is 1.13 eV with the supercell's settings. Unless it is said below, a deep level stays put while those edges move, so its depth changes by that edge's shift.", "With r²SCAN+rVV10, VASP also relaxed the states that are stable or nearly so in a larger supercell, of 96 atoms whose images lie 14.8 Å apart, and corrected them likewise. That changed their energies by −0.09 eV at +1, −0.06 eV at 0 and −0.09 eV at 0 with the electron trapped. In that cell they and the perfect crystal were last relaxed with four k-points in place of one, which by itself changed their energies by up to 0.04 eV, except that a state with a trapped or a widely spread carrier kept one, and takes that change from a state without it. The results include those changes, while the structures and the relaxation that follows a capture are the first cell's. Any other charge takes the change of the nearest one that was repeated without a trapped carrier. Counting from the valence-band top, the first cell alone gave (+1/0) at 1.14 eV.", "At the level (+1/0) the electron is localised on a single Hf (one with 1 As and 3 Sb neighbours). Its energy is taken from the orbital that it fills, in the distorted cell with that orbital empty, since r²SCAN would spread it out, and moves with the conduction-band bottom from r²SCAN to HSE06. It isn't known whether the defect can turn negative, since no starting structure put a second electron into the first one's distortion.", "At a charge of +1, it has 1 As at 2.60 Å and 3 Sb at 2.76 Å, where Al had 1 As at 2.51 Å and 3 Sb at 2.65 Å. At a charge of 0 the defect has the localised electron. 75% of its orbital is on one Hf. The Hf's bond to As, of 2.60 Å, lengthens by 0.02 Å, and its 3 bonds to Sb, of 2.76 Å, lengthen by 0.03 Å.", "These energies put the crystal 26 meV per atom above its competing phases of other formulas, which is within the functional's error, so it is taken as level with them, which narrows the chemical potentials' range or fixes them.", "At a charge of 0 the defect can capture a hole from the valence-band top, which frees 1.14 eV. The atoms then move, by 1.6 amu^½ Å in mass-weighted distance, and give 0.08 eV to phonons, so the emission peaks at 1.06 eV. Of that relaxation, 0.03 eV is the correction for the cell's size, mostly for the ions' polarisation beyond it. The motion and its forces are only those within the cell. They relax too little within the cell for the phonons' energy to be told from noise, but by a classical estimate the band is 0.15 eV wide at half its height at 300 K. As it came, that energy is 30 meV, for a Huang–Rhys factor of 2.6, which is only for information. The two states' parabolas cross 3.6 eV up, which is the classical barrier to capture without light. Any error in HSE06's gap passes into these energies. This isn't the light of a transition within Hf's own d or f shells, which wasn't calculated. With so little relaxation the barrier can't be told from noise either. In our tests of an earlier version of this method in GaN, emission peaks were 0.15 to 0.9 eV too low, or 4 to 26% of its gap. This capture's relaxation rests on one k-point in the first supercell, and has no usable check on more. ", "Where Hf has a partly filled d or f shell, its levels are less sure, since r²SCAN misplaces such a shell.", "With the Fermi level at the valence-band top, the formation energy is 8.63 eV at a charge of −3. By these runs that charge is never stable, and in a larger cell the defect may not keep it.", "The chemical potentials rest on energies at 0 K in r²SCAN+rVV10, by our DFT code, of the elements, the host and any competing phases, each relaxed within its symmetry and searched for lower magnetic states in small cells. Those phases were picked from lists of known and predicted crystals by earlier calculations and learned potentials' estimates, so one may have been missed. Unmeasured cells that seem to be only the host with a little of the guest weren't counted.", "The formation energy depends only on the difference between the two chemical potentials, and other pairs may give the same."], "on HSE06": ["Our DFT code then relaxed the perfect cell and six of the defect's structures in HSE06, on the same lattice but without dispersion forces. The perfect cell's atoms moved by up to 0.01 Å, which gained 0.00 eV, and the defect's structures were given the same moves beforehand. The valence-band top and the gap of 1.42 eV are HSE06's by our DFT code for the crystal's own cell, whose atoms were relaxed likewise, but on a k-mesh and with its symmetry kept. That hardly changed the gap.", "At each structure's end our DFT code searched for a lower electronic state, with the net spin free. The atoms were held in that search, so it can miss a state that is lower only once they have moved. For the states that count it found none more than 0.03 eV lower.", "With r²SCAN+rVV10, VASP also relaxed the states that are stable or nearly so in a larger supercell, of 96 atoms whose images lie 14.8 Å apart, and corrected them likewise. That changed their energies by −0.09 eV at +1 and −0.09 eV at 0. In that cell they and the perfect crystal were last relaxed with four k-points in place of one, which by itself changed their energies by up to 0.04 eV, except that a state with a trapped or a widely spread carrier kept one, and takes that change from a state without it. HSE06 wasn't run in that cell, and its energies at those charges are given the same changes. Any other charge takes the change of the nearest one that was repeated without a trapped carrier. Where its own electron is spread and not trapped, that state takes the change of the one without it.", "As the Fermi level rises through the gap, the defect's charge goes from +1 to 0. (+1/0) lies 1.10 eV above the valence-band top and 0.33 eV below the conduction-band bottom. No negative state was found to be stable in the gap (but no starting structure put a second electron into the first one's distortion).", "Counting from the valence-band top, the study from r²SCAN+rVV10's energies, in the same gap, has (+1/0) at 1.14 eV. That study's energy at a charge of 0 isn't plain r²SCAN's, whose self-interaction tends to spread a carrier. The trapped electron's energy is taken from its orbital, as calculated in the same structure without that carrier.", "At a charge of +1, it has 1 As at 2.63 Å and 3 Sb at 2.80 Å, where Al had 1 As at 2.52 Å and 3 Sb at 2.65 Å. At a charge of 0, with one unpaired electron and 65% of the atoms' spin on one Hf, it has 1 As at 2.63 Å and 3 Sb at 2.79 Å, where Al had 1 As at 2.52 Å and 3 Sb at 2.65 Å.", "The defect's own relaxation in HSE06 gained 0.01 eV at +1, 0.00 eV at 0, 0.00 eV at −1, 0.01 eV at −2 and 0.02 eV at −3.", "At a charge of 0 the defect can capture a hole from the valence-band top, which frees 1.10 eV. The atoms then move, by 1.6 amu^½ Å in mass-weighted distance, and give 0.07 eV to phonons, so the emission peaks at 1.02 eV. Of that relaxation, 0.03 eV is the correction for the cell's size, mostly for the ions' polarisation beyond it. The motion and its forces are only those within the cell. They relax too little within the cell for the phonons' energy to be told from noise, but by a classical estimate the band is 0.15 eV wide at half its height at 300 K. As it came, that energy is 32 meV, for a Huang–Rhys factor of 2.4, which is only for information. The two states' parabolas cross 3.5 eV up, which is the classical barrier to capture without light. Any error in HSE06's gap passes into these energies. This isn't the light of a transition within Hf's own d or f shells, which wasn't calculated. With so little relaxation the barrier can't be told from noise either. This hybrid's light, as it's calculated here, wasn't checked against measurement. This capture's relaxation rests on one k-point in the first supercell, and has no usable check on more. ", "Where Hf has a partly filled d or f shell, its levels are less sure, since its starting structures and spins come from semilocal functionals, and a hybrid too can misplace such a shell."], "on DD-RSH-CAM": ["Our DFT code then relaxed the perfect cell and six of the defect's structures in DD-RSH-CAM, on the same lattice but without dispersion forces. The perfect cell's atoms hardly moved. The valence-band top and the gap of 1.47 eV are DD-RSH-CAM's by our DFT code for the crystal's own cell, whose atoms were relaxed likewise, but on a k-mesh and with its symmetry kept. That hardly changed the gap. DD-RSH-CAM's share of exact exchange falls from 100% at short range to 10% at long range, which is the inverse of the crystal's electronic permittivity, and is half way between at 0.4 Å.", "At each structure's end our DFT code searched for a lower electronic state, with the net spin free. The atoms were held in that search, so it can miss a state that is lower only once they have moved. For the states that count it found none more than 0.03 eV lower.", "With r²SCAN+rVV10, VASP also relaxed the states that are stable or nearly so in a larger supercell, of 96 atoms whose images lie 14.8 Å apart, and corrected them likewise. That changed their energies by −0.09 eV at +1 and −0.09 eV at 0. In that cell they and the perfect crystal were last relaxed with four k-points in place of one, which by itself changed their energies by up to 0.04 eV, except that a state with a trapped or a widely spread carrier kept one, and takes that change from a state without it. DD-RSH-CAM wasn't run in that cell, and its energies at those charges are given the same changes. Any other charge takes the change of the nearest one that was repeated without a trapped carrier. Where its own electron is spread and not trapped, that state takes the change of the one without it.", "As the Fermi level rises through the gap, the defect's charge goes from +1 to 0. (+1/0) lies 1.12 eV above the valence-band top and 0.36 eV below the conduction-band bottom. No negative state was found to be stable in the gap (but no starting structure put a second electron into the first one's distortion).", "Counting from the valence-band top, the study from r²SCAN+rVV10's energies, in HSE06's gap of 1.4 eV, has (+1/0) at 1.14 eV. That puts (+1/0) 0.28 eV below HSE06's conduction-band bottom. That study's energy at a charge of 0 isn't plain r²SCAN's, whose self-interaction tends to spread a carrier. The trapped electron's energy is taken from its orbital, as calculated in the same structure without that carrier.", "At a charge of +1, it has 1 As at 2.63 Å and 3 Sb at 2.78 Å, where Al had 1 As at 2.51 Å and 3 Sb at 2.65 Å. At a charge of 0, with one unpaired electron and 64% of the atoms' spin on one Hf, it has 1 As at 2.63 Å and 3 Sb at 2.79 Å, where Al had 1 As at 2.51 Å and 3 Sb at 2.65 Å.", "The defect's own relaxation in DD-RSH-CAM gained 0.01 eV at +1, 0.00 eV at 0, 0.00 eV at −1, 0.01 eV at −2 and 0.02 eV at −3.", "At a charge of 0 the defect can capture a hole from the valence-band top, which frees 1.12 eV. The atoms then move, by 1.6 amu^½ Å in mass-weighted distance, and give 0.07 eV to phonons, so the emission peaks at 1.04 eV. Of that relaxation, 0.03 eV is the correction for the cell's size, mostly for the ions' polarisation beyond it. The motion and its forces are only those within the cell. They relax too little within the cell for the phonons' energy to be told from noise, but by a classical estimate the band is 0.14 eV wide at half its height at 300 K. As it came, that energy is 32 meV, for a Huang–Rhys factor of 2.3, which is only for information. The two states' parabolas cross 3.8 eV up, which is the classical barrier to capture without light. Any error in DD-RSH-CAM's gap passes into these energies. This isn't the light of a transition within Hf's own d or f shells, which wasn't calculated. With so little relaxation the barrier can't be told from noise either. This hybrid's light, as it's calculated here, wasn't checked against measurement. This capture's relaxation rests on one k-point in the first supercell, and has no usable check on more. ", "Where Hf has a partly filled d or f shell, its levels are less sure, since its starting structures and spins come from semilocal functionals, and a hybrid too can misplace such a shell."]}, "run_times": ["HSE06 single point, with a search for lower states, in our DFT code, 2 runs (48 atoms): 87 to 126 s each on 8 vCPUs (AMD EPYC, Intel Xeon).", "HSE06 relaxation, with a search for lower states, in our DFT code (48 atoms): 15 s on one H200.", "HSE06 band edges of the host in our DFT code (8 atoms): 7 s on 16 vCPUs (AMD EPYC).", "HSE06 relaxation of the host's own cell in our DFT code (8 atoms): 12 s on 8 vCPUs (Intel Xeon).", "HSE06 band edges of the host in our DFT code (8 atoms): 7 s on 8 vCPUs (AMD EPYC).", "HSE06 relaxation, with a search for lower states, in our DFT code, 6 runs (48 atoms): 125 to 635 s each on 8 vCPUs (AMD EPYC, Intel Xeon).", "DD-RSH-CAM single point, with a search for lower states, in our DFT code, 2 runs (48 atoms): 110 to 124 s each on 8 vCPUs (AMD EPYC).", "DD-RSH-CAM relaxation, with a search for lower states, in our DFT code, 7 runs (48 atoms): 78 to 1,380 s each on 8 vCPUs (AMD EPYC, Intel Xeon).", "DD-RSH-CAM band edges of the host in our DFT code (8 atoms): 8 s on 16 vCPUs (AMD EPYC).", "DD-RSH-CAM relaxation of the host's own cell in our DFT code (8 atoms): 22 s on 8 vCPUs (Intel Xeon).", "DD-RSH-CAM band edges of the host in our DFT code (8 atoms): 44 s on 8 vCPUs (Intel Xeon).", "HSE06 single point of a reference in our DFT code, 2 runs (1 to 2 atoms): 11 to 21 s each on 8 vCPUs (AMD EPYC).", "r²SCAN+rVV10 single point, with a search for lower states, in our DFT code, 3 runs (48 atoms): 60 to 94 s each on 8 vCPUs (Intel Xeon).", "r²SCAN+rVV10 single point of a reference in our DFT code, 2 runs (1 to 2 atoms): 4 to 6 s each on 8 vCPUs (AMD EPYC)."]}